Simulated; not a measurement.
{"property": "hyperfine couplings of a paramagnetic defect, as ESR and ENDOR would see them", "host": "silicon", "formula": "Si", "defect": "S on a site of Si next to an interstitial H", "symbol": "S_Si–H_i", "charge": 0, "spin_S": "1/2", "method": "Every coupling is calculated by DFT, and not measured, in the plane-wave PAW program VASP 6.6.1 (a patched build), with the tensors as in Szász, Hornos, Marsman and Gali (Phys. Rev. B 88, 075202). Each is under its method's name: the screened hybrid HSE06; DD-PBE0, an unscreened hybrid with a share of 1/ε∞ = 0.089 of exact exchange (with ε∞ from HSE06 in our DFT code); the meta-GGA r²SCAN; or the GGA PBEsol. With less exact exchange a trapped carrier tends to spread further. The cell has 216 sites, on r²SCAN's lattice from our DFT code, with the Γ point alone, a cutoff of 400 eV and the PAW files H, S_GW and Si_GW. The starting structure and the spin came from an earlier search over sites, shapes and spins, in r²SCAN and HSE06 in our DFT code. HSE06 relaxed it at that spin, aiming at forces under 0.05 eV/Å. Each method was then made self-consistent at that one structure and spin, from HSE06's orbitals. To show the one k-point's error, which is probably smaller in the hybrids, PBEsol was also run on a 2×2×2 Monkhorst–Pack mesh. It leaves out the frozen core's polarisation at S and Si. The calculation is scalar-relativistic, with no spin–orbit coupling, and so has no g shift and no orbital term. It has no vibrations either. Nuclear spins, moments and abundances are from EasySpin's table, after Stone (IAEA INDC(NDS)-0658 and 0650).", "lab_check": "For nuclei other than transition-metal guests' own, the method passed its check against 73 measured couplings of 45 centres: HSE06's median error in a coupling's size was 7%, with 65 within 30%. DD-PBE0's was 7%, r²SCAN's 10% and PBEsol's 19%. HSE06's median error in 16 measured quadrupole couplings' sizes was 8%, and 58 of 71 centres had the point group of their source's model. Signs weren't checked, and many of the measured values were read from abstracts or from others' tables. Another 8 measured centres have no finished calculation.", "known_error": "In tests in HSE06 on a few centres, the largest coupling of the atom with the most spin changed by up to 7% in a cell twice as large (5 centres, in SiC, AlN, Si₃N₄ and HfO₂), by up to 3% with a higher cutoff and finer grids (9 centres), and by under 1% when relaxed further (10). In the first two of those tests, weaker couplings changed by up to 11% and 6%. All of those were at the Γ point. For five more centres in smaller cells of InGaZnO₄, In₂O₃ and ZnO, three of them at a mean-value point, the higher cutoff and finer grids changed none by over 4%. In narrower gaps the spin reaches further, and the errors are larger: for Se⁺ in Si, in PBEsol, 512 sites on a mesh changed the nearest Si's coupling by about 20%, and a weaker one by over a factor of two. Each PAW file was tested on a few small radicals or free ions, against all-electron X2C in PySCF in the same functional, with the coupling's operator by our own code. Each isotope below has VASP's error in a for the worst test with s-like spin, and for the worst with pure p or d spin, whose a comes from polarisation alone, where there was such a test. Those errors are percentages of the all-electron HSE06 value, and a positive one lies on the side away from zero. With p or d spin, much of r²SCAN's and PBEsol's difference from HSE06 in a is this error in the core's treatment, so b and the atoms' spins compare the functionals more fairly. The field gradients weren't tested in that way. Quadrupole couplings of B, Zn, Ga, Ge and In may be somewhat off. Searching 61 defects again, with three times the random moves, found a lower state at 7 of their 183 stable charges (4%).", "definitions": "Couplings are for H = S·A·I, with the state's whole spin S, and include the sign of the isotope's magnetic moment. The isotropic part a is the contact term. The axial part b is half of the dipolar principal value of largest size, so an axial tensor has a + 2b along its axis and a − b across it. At g = 2, 28.0 MHz splits a line by 1 mT. Vzz is the electric field gradient's principal value of largest size, and η is |Vxx − Vyy|/|Vzz|. In the methods other than HSE06, b and Vzz are from the principal values whose axes lie nearest to HSE06's. An atom's spin is the net spin, in electrons, of all the space that is nearer to it than to any other atom, so a vacancy's is shared among its neighbours. The parts by angular momentum are those within its PAW sphere, which misses much of a diffuse orbital and can take in some of a neighbour's. Places are in Å from the defect's middle. They and the axes are in the Cartesian frame of the primitive cell below. A small v is a vacancy.", "notes": ["In HSE06 26% of the net spin lies on the half of the cell's atoms that are furthest from the defect and from its main spins, so the cell is too small for this state, and its couplings would be quite different in a real crystal.", "In PBEsol on the mesh a level is partly filled, or a filled one lies above an empty one, so there the state isn't a gapped ground state at this spin."], "structure_in_HSE06": {"in_words": "One S lies on a 4-fold site of Si, with 3 Si at 2.33 to 2.34 Å. One H lies between the sites, with 1 Si at 1.52 Å. Those two atoms are 4.81 Å apart.", "atoms_as_element_x_y_z_spin": ["S 1.39 1.39 -1.39 0.04", "H -1.39 -1.39 1.39 0.00", "Si -0.51 -0.51 0.51 0.01", "Si 2.68 -0.07 -2.68 0.09", "Si 2.68 2.68 0.07 0.09", "Si -0.07 2.68 -2.68 0.09", "Si -0.06 -2.84 2.84 0.00", "Si -2.84 -0.06 2.84 0.00", "Si -2.84 -2.84 0.06 0.00", "Si 1.35 -1.50 1.50 0.00", "Si -1.50 1.35 1.50 0.00", "Si -1.50 -1.50 -1.35 0.00", "Si -1.44 -1.44 4.16 0.00", "Si -1.44 -4.16 1.44 0.00", "Si -4.16 -1.44 1.44 0.00"]}, "spin_on_all_atoms_by_element": {"HSE06": {"H": 0.0, "S": 0.04, "Si": 0.95}, "DD-PBE0": {"H": 0.0, "S": 0.04, "Si": 0.95}, "r²SCAN": {"H": 0.0, "S": 0.04, "Si": 0.96}, "PBEsol": {"H": 0.0, "S": 0.04, "Si": 0.96}, "PBEsol on the mesh": {"H": 0.0, "S": 0.04, "Si": 0.96}}, "isotopes": {"³³S": {"I": "3/2", "γ/2π_MHz/T": 3.272, "Q_barn": -0.0678, "natural_abundance_percent": 0.76, "tests_on_radicals": {"with s-like spin": {"all_electron_a_in_HSE06_MHz": 230, "VASP's_error_percent": {"HSE06": 1, "r²SCAN": -3, "PBEsol": 3}}, "with pure p spin": {"all_electron_a_in_HSE06_MHz": 34.3, "VASP's_error_percent": {"HSE06": -1, "r²SCAN": -18, "PBEsol": 18}}, "VASP's_error_in_b_in_HSE06_percent": 0}}, "¹H": {"I": "1/2", "γ/2π_MHz/T": 42.577, "natural_abundance_percent": 99.9885, "tests_on_radicals": {"with s-like spin": {"all_electron_a_in_HSE06_MHz": 1440, "VASP's_error_percent": {"HSE06": 0, "r²SCAN": 1, "PBEsol": 0}}}}, "²⁹Si": {"I": "1/2", "γ/2π_MHz/T": -8.465, "natural_abundance_percent": 4.6832, "tests_on_radicals": {"with s-like spin": {"all_electron_a_in_HSE06_MHz": -416, "VASP's_error_percent": {"HSE06": 1, "r²SCAN": -5, "PBEsol": 2}}, "with pure p spin": {"all_electron_a_in_HSE06_MHz": -145, "VASP's_error_percent": {"HSE06": 3, "r²SCAN": -15, "PBEsol": 8}}, "VASP's_error_in_b_in_HSE06_percent": -1}}}, "about_the_shells": "No symmetry was imposed on the runs. The approximate point group has those of the crystal's operations that keep the nearby atoms within 0.07 Å (0.2 Å in a flexible network, if its bonds match), and the main spins and their couplings within 15%, in HSE06 or on a mesh if one was run. Spins and tensors are averaged over it, since the supercell and its k-point often have less symmetry than the defect. Where they split like nuclei by more than that, the group found is too low. A shell is the nuclei of one element that lie about as far from the defect's middle and whose principal values match within about 5% of the largest, by symmetry or by chance. Its values are their mean, and its place, neighbours and axis are those of one of them. Only the defect's own atoms, those with the most spin and the most strongly coupled are given, and none that lies nearly as close to the defect's image in the next cell. The values are for one frozen structure, whose spin can be gathered on fewer atoms than ESR finds. A real centre that hops or tunnels between like distortions shows their average, and one on another of the host's sites may differ.", "approximate_point_group": "C3v", "shells": [{"nucleus": "³³S", "count": 1, "role": "the defect's own", "place_Å": "1.39 1.39 -1.39", "from_the_nearest_atom_with_the_most_spin_Å": 2.33, "neighbours": "3 Si at 2.33 to 2.34 Å", "spin_on_each_atom": {"HSE06": 0.043, "DD-PBE0": 0.043, "r²SCAN": 0.038, "PBEsol": 0.04, "PBEsol on the mesh": 0.039}, "spin_in_its_sphere_in_HSE06": {"s": 0.03, "p": -0.003, "d": 0.003}, "isotropic_a_MHz": {"HSE06": 172, "DD-PBE0": 155, "r²SCAN": 160, "PBEsol": 128, "PBEsol on the mesh": 110}, "axial_b_MHz": {"HSE06": 2.94, "DD-PBE0": 2.37, "r²SCAN": 2.99, "PBEsol": 1.55, "PBEsol on the mesh": 1.6}, "principal_values_in_HSE06_MHz": [178, 169, 169], "axis_of_b_in_HSE06": "0.58 0.58 -0.58", "quadrupole_coupling_eQVzz/h_MHz": {"HSE06": 24.2, "DD-PBE0": 23.5, "r²SCAN": 23.4, "PBEsol": 22.2, "PBEsol on the mesh": 22.5}, "η_in_HSE06": 0.0}, {"nucleus": "¹H", "count": 1, "role": "the defect's own", "place_Å": "-1.39 -1.39 1.39", "from_the_nearest_atom_with_the_most_spin_Å": 5.9, "neighbours": "1 Si at 1.52 Å", "spin_on_each_atom": {"HSE06": 0.003, "DD-PBE0": 0.004, "r²SCAN": 0.003, "PBEsol": 0.004, "PBEsol on the mesh": 0.003}, "spin_in_its_sphere_in_HSE06": {"s": 0.002}, "isotropic_a_MHz": {"HSE06": 6.54, "DD-PBE0": 6.67, "r²SCAN": 7.1, "PBEsol": 7.03, "PBEsol on the mesh": 5.78}, "axial_b_MHz": {"HSE06": 0.1, "DD-PBE0": 0.1, "r²SCAN": 0.1, "PBEsol": 0.1, "PBEsol on the mesh": 0.11}, "principal_values_in_HSE06_MHz": [6.75, 6.44, 6.44], "axis_of_b_in_HSE06": "0.58 0.58 -0.58"}, {"nucleus": "²⁹Si", "count": 3, "role": "the one with the most spin in HSE06", "place_Å": "2.68 -0.07 -2.68", "neighbours": "1 S at 2.33 Å and 3 Si at 2.34 to 2.35 Å", "spin_on_each_atom": {"HSE06": 0.086, "DD-PBE0": 0.08, "r²SCAN": 0.086, "PBEsol": 0.067, "PBEsol on the mesh": 0.061}, "spin_in_its_sphere_in_HSE06": {"s": 0.004, "p": 0.025, "d": 0.001}, "isotropic_a_MHz": {"HSE06": -32.8, "DD-PBE0": -28.9, "r²SCAN": -37.4, "PBEsol": -23.2, "PBEsol on the mesh": -30.6}, "axial_b_MHz": {"HSE06": -8.08, "DD-PBE0": -7.7, "r²SCAN": -8.23, "PBEsol": -6.49, "PBEsol on the mesh": -5.55}, "principal_values_in_HSE06_MHz": [-49.0, -24.8, -24.7], "axis_of_b_in_HSE06": "0.60 -0.53 -0.60"}, {"nucleus": "²⁹Si", "count": 1, "place_Å": "-0.51 -0.51 0.51", "from_the_nearest_atom_with_the_most_spin_Å": 4.53, "neighbours": "1 H at 1.52 Å and 3 Si at 2.33 Å", "spin_on_each_atom": {"HSE06": 0.006, "DD-PBE0": 0.006, "r²SCAN": 0.006, "PBEsol": 0.007, "PBEsol on the mesh": 0.006}, "spin_in_its_sphere_in_HSE06": {"s": 0.003, "p": 0.001}, "isotropic_a_MHz": {"HSE06": -31.9, "DD-PBE0": -31.5, "r²SCAN": -32.3, "PBEsol": -31.9, "PBEsol on the mesh": -23.8}, "axial_b_MHz": {"HSE06": -0.18, "DD-PBE0": -0.22, "r²SCAN": -0.2, "PBEsol": -0.32, "PBEsol on the mesh": -0.33}, "principal_values_in_HSE06_MHz": [-32.3, -31.7, -31.7], "axis_of_b_in_HSE06": "0.58 0.58 -0.58"}, {"nucleus": "²⁹Si", "count": 6, "place_Å": "2.64 5.35 2.78", "from_the_nearest_atom_with_the_most_spin_Å": 3.81, "neighbours": "4 Si at 2.35 to 2.37 Å", "spin_on_each_atom": {"HSE06": 0.015, "DD-PBE0": 0.015, "r²SCAN": 0.015, "PBEsol": 0.015, "PBEsol on the mesh": 0.012}, "spin_in_its_sphere_in_HSE06": {"s": 0.002, "p": 0.002, "d": 0.001}, "isotropic_a_MHz": {"HSE06": -22.6, "DD-PBE0": -21.8, "r²SCAN": -22.1, "PBEsol": -20.2, "PBEsol on the mesh": -14.5}, "axial_b_MHz": {"HSE06": -1.01, "DD-PBE0": -0.97, "r²SCAN": -1.12, "PBEsol": -0.84, "PBEsol on the mesh": -0.57}, "principal_values_in_HSE06_MHz": [-24.6, -22.1, -21.1], "axis_of_b_in_HSE06": "0.90 0.00 0.44"}, {"nucleus": "²⁹Si", "count": 3, "place_Å": "5.37 -0.08 0.08", "from_the_nearest_atom_with_the_most_spin_Å": 3.86, "neighbours": "4 Si at 2.35 to 2.36 Å", "spin_on_each_atom": {"HSE06": 0.009, "DD-PBE0": 0.009, "r²SCAN": 0.009, "PBEsol": 0.009, "PBEsol on the mesh": 0.01}, "spin_in_its_sphere_in_HSE06": {"s": 0.002, "p": 0.001}, "isotropic_a_MHz": {"HSE06": -22.4, "DD-PBE0": -21.4, "r²SCAN": -21.9, "PBEsol": -21.3, "PBEsol on the mesh": -17.7}, "axial_b_MHz": {"HSE06": -0.62, "DD-PBE0": -0.57, "r²SCAN": -0.69, "PBEsol": -0.5, "PBEsol on the mesh": -0.55}, "principal_values_in_HSE06_MHz": [-23.6, -21.9, -21.6], "axis_of_b_in_HSE06": "0.78 0.45 -0.45"}, {"nucleus": "²⁹Si", "count": 3, "place_Å": "6.72 6.72 -1.28", "from_the_nearest_atom_with_the_most_spin_Å": 5.88, "neighbours": "4 Si at 2.35 to 2.36 Å", "spin_on_each_atom": {"HSE06": 0.004, "DD-PBE0": 0.004, "r²SCAN": 0.005, "PBEsol": 0.005, "PBEsol on the mesh": 0.004}, "spin_in_its_sphere_in_HSE06": {"s": 0.002, "p": 0.001}, "isotropic_a_MHz": {"HSE06": -18.2, "DD-PBE0": -18.2, "r²SCAN": -17.5, "PBEsol": -19.4, "PBEsol on the mesh": -15.7}, "axial_b_MHz": {"HSE06": -0.32, "DD-PBE0": -0.34, "r²SCAN": -0.38, "PBEsol": -0.34, "PBEsol on the mesh": -0.12}, "principal_values_in_HSE06_MHz": [-18.9, -18.0, -17.9], "axis_of_b_in_HSE06": "0.71 0.71 0.02"}, {"nucleus": "²⁹Si", "count": 6, "place_Å": "1.28 6.72 4.15", "from_the_nearest_atom_with_the_most_spin_Å": 5.91, "neighbours": "4 Si at 2.36 to 2.37 Å", "spin_on_each_atom": {"HSE06": 0.009, "DD-PBE0": 0.009, "r²SCAN": 0.009, "PBEsol": 0.009, "PBEsol on the mesh": 0.009}, "spin_in_its_sphere_in_HSE06": {"s": 0.002, "p": 0.002}, "isotropic_a_MHz": {"HSE06": -16.6, "DD-PBE0": -15.6, "r²SCAN": -15.2, "PBEsol": -14.8, "PBEsol on the mesh": -14.8}, "axial_b_MHz": {"HSE06": -0.57, "DD-PBE0": -0.56, "r²SCAN": -0.62, "PBEsol": -0.48, "PBEsol on the mesh": -0.42}, "principal_values_in_HSE06_MHz": [-17.8, -16.3, -15.9], "axis_of_b_in_HSE06": "0.86 -0.38 -0.35"}], "agreement_between_methods": {"about": "Each is against HSE06. The overlap is 1 − Σ|s − s′|/Σ(|s| + |s′|) over all atoms, and is 1 where their spins are the same. The counts and the mean are over the shells above that have a principal value of 5 MHz or more in HSE06, and the mean is of the changes' sizes, in the principal value whose axis lies nearest to that of HSE06's largest.", "DD-PBE0": {"overlap_of_the_atoms'_spins": 0.98, "shells_with_the_same_sign_of_a": "8 of 8", "same_strongest_shell": true, "mean_change_in_the_largest_principal_value_percent": 5}, "r²SCAN": {"overlap_of_the_atoms'_spins": 0.97, "shells_with_the_same_sign_of_a": "8 of 8", "same_strongest_shell": true, "mean_change_in_the_largest_principal_value_percent": 5}, "PBEsol": {"overlap_of_the_atoms'_spins": 0.93, "shells_with_the_same_sign_of_a": "8 of 8", "same_strongest_shell": true, "mean_change_in_the_largest_principal_value_percent": 12}}, "host_crystal": {"space_group": "Fd-3m", "primitive_cell_Å": ["0.0000 2.7221 -2.7221", "-2.7221 -2.7221 0.0000", "0.0000 2.7221 2.7221"], "supercell_matrix": [[-3, -6, -3], [-3, 0, 3], [-3, 0, -3]], "nearest_image_Å": 16.3}, "run_times": ["a rough start in PBEsol or PBEsol+U, an HSE06 relaxation, and the couplings in HSE06 and then in the three other methods, and in PBEsol on a mesh, in VASP (217 atoms): 6,376 s on 32 vCPUs (AMD EPYC)."]}